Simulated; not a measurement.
{"formula": "Pr4CuBr5", "space_group": "C2/m", "property": "relaxed structure and formation energy", "method": {"name": "r²SCAN+rVV10", "program": "our DFT code"}, "notes": ["A learned potential took the relaxation's first steps, and DFT finished it. No distortion of lower symmetry was looked for, except any that an order of spins or orbitals brings, so the crystal may be unstable against one.", "The hull is built from a list of measured and predicted phases of these elements, in the same method. Most of those were relaxed by a learned potential and then loosely by DFT, which in a few left the potential's cell as it was.", "The states at the Fermi level are averaged over about 0.1 eV.", "A label such as Pr1 counts that element's sites, in the structure's order.", "The formation energy is relative to double hcp Pr, fcc Cu and solid Br₂.", "Our list of phases has no other structure of this formula, so none was compared.", "Pr is calculated as trivalent, with its 4f electrons held in the core, so their moment and levels are left out. Its PAW file is pslibrary's, regenerated with an added f projector that was set by agreement with VASP."], "values": {"formation_energy_eV_per_atom": -1.521, "energy_above_hull_meV_per_atom": 7, "band_gap_eV": 0.0, "states_at_fermi_level_per_eV_per_atom": 0.42, "unenhanced_sommerfeld_coefficient_mJ_per_K2_per_mol_of_atoms": 1.0, "density_g_per_cm3": 5.42, "volume_Å3_per_atom": 31.44, "magnetic_order_without_4f_moments": "none", "dimensions_of_bonding": 3, "is_polar": false, "nearest_neighbours_Å": {"Pr–Cu": 2.82, "Pr–Br": 3.02}, "neighbours": {"Pr1": "1 Cu at 2.85 Å and 5 Br (2 at 3.02, 2 at 3.09 and 1 at 3.11 Å)", "Pr2": "2 Cu at 2.82 Å and 4 Br (1 at 3.04, 2 at 3.11 and 1 at 3.12 Å)", "Cu": "6 Pr (4 at 2.82 and 2 at 2.85 Å) [octahedron]", "Br1": "4 Pr at 3.11 Å", "Br2": "4 Pr (2 at 3.09, 1 at 3.11 and 1 at 3.12 Å)", "Br3": "3 Pr (2 at 3.02 and 1 at 3.04 Å)"}, "shortest_distances_of_other_pairs_Å": {"Pr–Pr": 3.92}, "lowest_mixture_of_other_formulas": [{"formula": "Pr3CuBr3", "space_group": "I4_132", "share_of_atoms": 0.7, "formation_energy_eV_per_atom": -1.335, "structure_is_from": "Alexandria"}, {"formula": "Pr2Br5", "space_group": "P2_1/m", "share_of_atoms": 0.175, "formation_energy_eV_per_atom": -2.112, "structure_is_from": "the Materials Project"}, {"formula": "Pr2Br3", "space_group": "C2/m", "share_of_atoms": 0.125, "formation_energy_eV_per_atom": -1.79, "structure_is_by_analogy": true}], "energy_above_that_mixture_meV_per_atom": 7}, "structure": {"cell": {"a": 18.49, "b": 4.066, "c": 8.626, "beta": 104.13}, "sites": [["Pr", "4i", 0.1587, 0, 0.0794], ["Pr", "4i", 0.4953, 0, 0.7708], ["Cu", "2a", 0, 0, 0], ["Br", "2c", 0, 0, 0.5], ["Br", "4i", 0.3323, 0, 0.1844], ["Br", "4i", 0.3264, 0, 0.6551]], "relaxed_in": "r²SCAN+rVV10", "before_relaxation": {"source": "a calculated one from the Alexandria database", "space_group": "C2/m", "cell": {"a": 18.718, "b": 4.098, "c": 8.828, "beta": 102.23}, "sites": [["Pr", "4i", 0.1575, 0, 0.0752], ["Pr", "4i", 0.4983, 0, 0.7747], ["Cu", "2a", 0, 0, 0], ["Br", "2c", 0, 0, 0.5], ["Br", "4i", 0.3299, 0, 0.179], ["Br", "4i", 0.3324, 0, 0.6682]]}}, "notes_on_the_results": {"notes": ["Through its 5 Br, Pr1 shares edges with 4 Pr, and corners with 5 Pr (Pr–Br–Pr 82 to 171°). Through its 4 Br, Pr2 shares an edge with 1 Pr, and corners with 9 Pr (Pr–Br–Pr 82 to 180°). That count leaves out Cu.", "Holding 4f in the core leaves false steps in formation energy from one lanthanide to the next. The energy above the hull mostly cancels these steps. r²SCAN binds monovalent Cu in halides too weakly against divalent Cu and the metal, by 0.3 to 0.5 eV for each Cu atom in our tests against measurement. So it makes the real CuCl, CuBr and CuI unstable, and halides with less Cu too stable. A frozen 4f shell overstates the lanthanides' contraction.", "No lower state came from starting with parallel or opposed spins."], "on_the_method": {"known_error": "On compounds with a large volume per atom in our tests, it missed measured formation enthalpies by 0.06 eV per atom and volumes by 1.7% on average. Its competing phases and elements may have used any of our builds. Put on one zero, their energies agreed within 0.13 meV per atom in nine of ten, but about one magnetic run in fifty ended in another state."}}, "run_times": {"relaxation_and_ground_state": ["The learned potential PET-OMat, first guess at the structure, which DFT may not use (10 atoms): 9 s on 4 vCPUs (AMD EPYC).", "Our DFT code, r²SCAN+rVV10 single point, 14 runs: from 10 s (10 atoms, 80 k-points, light settings) to 69 s (20 atoms, 40 k-points, spin-polarised, light settings) on 4 vCPUs, summing to 9.3 min.", "Our DFT code, r²SCAN+rVV10 single point, 3 runs: from 15 s (10 atoms, 288 k-points) to 21 s (20 atoms, 40 k-points, spin-polarised, light settings) on 16 vCPUs, summing to 54 s.", "Our DFT code, r²SCAN+rVV10 relaxation (10 atoms, 144 k-points, 7 steps): 80 s on 4 vCPUs (Intel Xeon Platinum 8488C).", "Our DFT code, r²SCAN+rVV10 single point with band energies (10 atoms, 160 k-points, bands at 225 k-points): 3 s on one H100 GPU.", "Together these used 58 vCPU-minutes and 3 s of an H100."]}}